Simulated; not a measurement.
{"formula": "Np(P2S6)2", "space_group": "I4_1/a", "property": "Bader charges", "method": {"name": "r²SCAN, with Bader's analysis of the density", "program": "our DFT code", "known_error": "In our tests on over 100 crystals, our DFT code's and VASP's mean charges of an element differed by 0.01 e in the median, and by about 0.3 e at most, in perchlorates, where our DFT code's match a calculation with all the electrons."}, "notes": ["Sites are numbered by element in the order of the structure's list, and are given only where an element's atoms differ by 0.05 e or more.", "A Bader charge is not an oxidation state: in a salt it's usually smaller, and in an alloy it also counts how the atoms share the space.", "Our own script averages the atoms' charges, and gives any maximum of the density on a bond between two like atoms of a non-metal or metalloid to those atoms.", "The values leave out spin–orbit coupling.", "The remaining notes are on the crystal's structure and ground state.", "A partly filled 5f shell has several states in r²SCAN, and a calculation can end in one that is up to 0.1 eV per atom above the lowest, with another gap and another ranking of the magnetic orders.", "The ground state's moments on neptunium are the spins alone, without the orbital moments that spin–orbit coupling brings. The real moments on neptunium, and their order, may be quite different, or they may vanish.", "r²SCAN puts the filled 5f levels of neptunium too high and the empty ones too low, so the real gap may be much wider than r²SCAN's.", "With spin–orbit coupling a gap in r²SCAN is usually too narrow, so it needn't be nearer the real one than the gap without.", "r²SCAN can choose the wrong magnetic order, or give one to a crystal that really has none."], "caution": "The crystal's structure or ground state is in some doubt; see the notes after the results.", "structure": {"origin_choice": 2, "cell": {"a": 13.167, "c": 9.862}, "sites": [["Np", "4a", 0, 0.25, 0.125], ["P", "16f", 0.0063, 0.0662, 0.3807], ["S", "16f", 0.0635, 0.4194, 0.5745], ["S", "16f", 0.0833, 0.3665, 0.9034], ["S", "16f", 0.0919, 0.4282, 0.2267]], "relaxed_in": "r²SCAN", "starting_structure": "a measured one from the Crystallography Open Database"}, "values": {"mean_charges_e": {"Np": 2.09, "P": 1.62, "S": -0.71}, "charges_of_unlike_sites_e": {"S1": -0.54, "S2": -0.83, "S3": -0.78}, "mean_basin_volumes_Å3": {"Np": 19.0, "P": 10.4, "S": 29.8}}, "ground_state": {"method": "r²SCAN", "program": "our DFT code", "energy_above_hull_meV_per_atom": 0, "magnetic_order": "ferromagnetic", "kind_of_order_is_decided_in_this_method": false}, "notes_on_the_results": {"notes": ["The basins leave out 2% of the cell, where the density is under 0.001 electrons per bohr³.", "The remaining notes are on the crystal's structure and ground state.", "Its volume ends 6% larger than in the measured structure from which it began, which is beyond the usual error.", "The magnetic order is undecided, since the lowest states are too close to rank with confidence. The spins lie 7.0 Å or more apart and hardly couple, so they would be paramagnetic at all but the lowest temperatures."]}, "run_times": {"this_property": ["Our DFT code, r²SCAN single point with Bader charges (34 atoms, 45 k-points, spin-polarised): 75 s on 16 vCPUs (AMD EPYC)."]}}